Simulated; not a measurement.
{"material": "amorphous Si₅₇N₄₃ at 2.510 g/cm³", "nominal_atomic_percent": {"N": 43.0, "Si": 57.0}, "how_its_cells_were_made": "Learned potentials (NEPs) cooled 6 melts of about 100 atoms (starting temperature 3600 to 4000 K) at 6.3 to 6.9 K/ps, at the stated density. Of several coolings of each, the amorphous one of lowest energy was annealed by the learned potential PET-MAD. The amorphous ones were 6 from NEP89. VASP, in r²SCAN+rVV10 without spin, then relaxed each glass's atoms at 0 K. Springs hindered gas molecules from forming while it was hot. The density is an input. So fast a quench leaves far more dangling bonds than a real film has, and the composition may really crystallise or unmix.", "cell": "Number 6 of 6. One cell's values scatter about the glass's.", "atoms_in_the_cell": {"N": 44, "Si": 58}, "structure": {"method": "A learned potential's quench, last relaxed in r²SCAN+rVV10 by our DFT code.", "cubic_cell_side_angstrom": 11.41, "positions_angstrom": {"N": [[1.53, 11.23, 3.46], [5.25, 1.77, 4.46], [1.38, 0.38, 8.37], [0.94, 2.6, 3.12], [1.12, 6.13, 8.18], [0.25, 4.72, 10.64], [2.7, 10.4, 6.3], [10.1, 0.42, 5.81], [1.15, 1.47, 5.73], [0.99, 9.0, 8.14], [10.76, 2.08, 7.92], [9.85, 4.74, 3.86], [9.67, 9.2, 6.1], [10.44, 3.4, 1.37], [0.31, 7.6, 10.53], [0.3, 1.83, 10.6], [2.85, 4.64, 6.47], [10.28, 4.68, 8.34], [10.11, 10.64, 8.55], [0.67, 5.93, 5.15], [3.69, 9.47, 4.24], [10.26, 7.6, 3.82], [9.38, 0.15, 11.06], [2.68, 7.42, 6.48], [9.31, 2.95, 10.27], [8.22, 2.9, 7.65], [0.26, 9.01, 1.68], [5.34, 11.08, 6.07], [6.13, 2.06, 7.05], [11.28, 0.56, 1.54], [10.04, 7.43, 8.21], [4.33, 4.08, 8.81], [1.6, 3.33, 8.56], [7.91, 11.3, 7.15], [3.49, 1.78, 7.02], [10.24, 10.35, 3.58], [7.64, 0.12, 4.37], [9.72, 1.78, 3.48], [10.38, 6.27, 1.34], [0.87, 9.09, 5.14], [5.12, 8.43, 6.62], [7.61, 0.82, 9.52], [7.77, 2.91, 4.87], [0.51, 10.39, 10.62]], "Si": [[10.81, 3.27, 11.1], [7.12, 6.4, 9.16], [4.09, 4.68, 5.14], [11.07, 0.34, 11.29], [7.15, 8.85, 9.31], [10.89, 1.89, 6.19], [4.29, 8.52, 2.87], [0.4, 10.45, 8.9], [6.9, 1.68, 3.87], [0.99, 8.95, 0.06], [7.02, 10.7, 5.8], [2.18, 0.66, 6.88], [4.77, 1.53, 0.22], [1.46, 6.06, 3.48], [7.43, 1.37, 7.92], [6.86, 2.15, 1.4], [9.52, 10.72, 6.95], [1.81, 3.95, 2.45], [3.12, 3.43, 7.71], [10.59, 9.07, 4.67], [9.19, 7.6, 6.69], [1.75, 8.86, 6.63], [9.38, 0.27, 4.25], [8.69, 10.8, 9.64], [0.27, 7.56, 8.76], [9.61, 4.83, 2.1], [4.66, 5.84, 8.99], [3.86, 3.28, 1.55], [1.81, 1.49, 4.1], [2.14, 10.07, 4.51], [0.14, 10.6, 2.51], [7.26, 4.49, 1.57], [0.54, 4.69, 8.9], [7.08, 3.42, 6.44], [5.64, 8.55, 11.09], [4.98, 5.31, 1.71], [11.22, 7.42, 2.39], [9.57, 3.16, 8.54], [5.19, 3.33, 10.16], [9.48, 3.15, 4.61], [8.34, 1.6, 10.91], [10.93, 2.06, 2.34], [10.33, 6.17, 4.87], [4.35, 6.92, 6.93], [0.72, 1.88, 8.93], [5.38, 10.03, 1.44], [4.95, 1.34, 6.14], [6.88, 8.56, 6.87], [4.38, 6.61, 11.23], [1.73, 5.96, 6.53], [3.32, 8.65, 0.64], [3.89, 2.66, 3.85], [6.16, 5.51, 5.81], [4.35, 9.75, 5.82], [9.4, 6.04, 9.08], [10.77, 6.21, 11.05], [6.79, 4.78, 10.76], [3.79, 6.32, 3.49]]}}, "density": {"method": "It's an input.", "g_per_cm3": 2.51}, "pressure": {"method": "The static pressure at that density, in r²SCAN+rVV10 by our DFT code.", "known_error": "It was within 1.5 GPa of VASP's in 19 films. It depends on the quench, and isn't a prediction of a deposited film's stress.", "gpa": -1.9}, "thermal_conductivity": {"method": "Calculated by the harmonic theory of Allen and Feldman, in r²SCAN+rVV10 without spin, by our plane-wave PAW DFT code. That relaxed the cell's atoms again at its volume, to 0.003 eV/Å, and found its force constants by perturbation theory, at 500 eV and the k-point (¼, ¼, ¼). They were interpolated to 4×4×4 wavevectors. The long-ranged forces of the Born charges are left out in this cell, where the filled and empty levels at that k-point, which may be a defect's, lie within 0.5 eV, and the levels there are smeared by 0.05 eV. A mode's diffusivity sums its couplings to the others by the heat flux, and we gave that sum's delta function a Gaussian's standard deviation of 1.5 meV, which is four spacings of the lower half of the modes. The modes have Bose–Einstein statistics, and the structure is frozen at every temperature. Anharmonicity, the long free paths of sound waves, any electrons' heat and a film's interfaces are left out.", "known_error": "It failed its check, and can read far too low. For 17 films of silicon nitride, silicon and carbon at room temperature, it gave a median 0.7 of the measured value, and 0.4 to 1.0 for eight in ten. It told them apart no better than one constant does. Hydrogenated silicon came out at a third of the measured value, and a bulk diamond-like carbon at under a tenth. Three carbon films read 0.8 to 1.5 at room temperature, and 0.4 to 0.9 at 100 K.", "cautions": ["Some of these results are doubtful; see the notes after them."], "at_300_k_w_per_m_k": 0.916, "along_x_y_and_z_at_300_k_w_per_m_k": [0.797, 0.997, 0.955], "by_temperature_w_per_m_k": {"100 K": 0.39, "150 K": 0.596, "200 K": 0.742, "250 K": 0.844, "300 K": 0.916, "400 K": 1.01, "500 K": 1.06, "600 K": 1.09}, "notes_on_the_results": {"cautions": ["In this cell, halving or doubling the Gaussian changes the value at 100 K by 13%."]}}, "run_times": ["r²SCAN+rVV10 relaxation, perturbation theory and Allen–Feldman sums in our DFT code (102 atoms): 664 s on 16 vCPUs (AMD EPYC)."]}